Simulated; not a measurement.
{"formula": "Ag6ZnGa8", "space_group": "R-3", "property": "relaxed structure and formation energy", "method": {"name": "r²SCAN", "program": "dft", "known_error": "On alloys and other crystals with few anions or none in our tests, it missed measured formation enthalpies by 0.05 eV per atom and volumes by 1.5% on average. Its competing phases and elements may have used any of our builds. Put on one zero, their energies agreed within 0.13 meV per atom in nine of ten, but about one magnetic run in fifty ended in another state."}, "notes": ["A learned potential took the relaxation's first steps, and DFT finished it. No distortion of lower symmetry was looked for, except any that an order of spins or orbitals brings, so the crystal may be unstable against one.", "The hull is built from a list of measured and predicted phases of these elements, in the same method. Most of those were relaxed by a learned potential and then loosely by DFT, which in a few left the potential's cell as it was.", "In our tests the cohesive energies of 22 transition metals missed by 0.4 eV per atom on average, and a compound carries its elements' errors in proportion.", "The states at the Fermi level are averaged over about 0.1 eV.", "A label such as Ga1 counts that element's sites, in the structure's order.", "The formation energy is relative to fcc Ag, hcp Zn and α-Ga.", "Our list of phases has no other structure of this formula, so none was compared."], "structure": {"cell": {"a": 7.5, "c": 16.492}, "sites": [["Ag", "18f", 0.0487, 0.2507, 0.6419], ["Zn", "3a", 0, 0, 0], ["Ga", "6c", 0, 0, 0.2294], ["Ga", "18f", 0.0087, 0.3302, 0.1403]], "relaxed_in": "r²SCAN", "before_relaxation": {"source": "a calculated one from the Alexandria database", "space_group": "R-3", "cell": {"a": 7.609, "c": 16.605}, "sites": [["Ag", "18f", 0.0444, 0.2504, 0.6403], ["Zn", "3a", 0, 0, 0], ["Ga", "6c", 0, 0, 0.2307], ["Ga", "18f", 0.0078, 0.3245, 0.1397]]}}, "values": {"formation_energy_eV_per_atom": 0.061, "energy_above_hull_meV_per_atom": 77, "cohesive_energy_eV_per_atom": 2.7, "band_gap_eV": 0.0, "states_at_fermi_level_per_eV_per_atom": 0.29, "unenhanced_sommerfeld_coefficient_mJ_per_K2_per_mol_of_atoms": 0.67, "density_g_per_cm3": 7.88, "volume_Å3_per_atom": 17.85, "magnetic_order": "none", "dimensions_of_bonding": 3, "is_polar": false, "nearest_neighbours_Å": {"Ga–Ga": 2.63, "Ag–Ga": 2.64, "Ag–Zn": 2.79}, "neighbours": {"Ag": "5 Ga at 2.64 to 3.19 Å, 1 Zn at 2.79 Å and 5 Ag (2 at 2.88, 1 at 2.94 and 2 at 2.99 Å)", "Zn": "6 Ag at 2.79 Å", "Ga1": "6 Ga (3 at 2.65 and 3 at 2.85 Å) and 3 Ag at 2.74 Å", "Ga2": "5 Ga at 2.63 to 2.85 Å and 4 Ag at 2.64 to 3.19 Å"}, "shortest_distances_of_other_pairs_Å": {"Zn–Ga": 3.37}, "lowest_mixture_of_other_formulas": [{"formula": "Ga", "share_of_atoms": 0.422}, {"formula": "Ag4ZnGa", "space_group": "Pnma", "share_of_atoms": 0.4, "formation_energy_eV_per_atom": -0.036, "structure_is_from": "Alexandria"}, {"formula": "Ag3Ga", "space_group": "R3", "share_of_atoms": 0.178, "formation_energy_eV_per_atom": -0.014, "structure_is_by_analogy": true}], "energy_above_that_mixture_meV_per_atom": 77}, "notes_on_the_results": {"notes": ["No lower state came from starting with parallel spins."]}, "run_times": {"relaxation_and_ground_state": ["The learned potential PET-MAD, first guess at the structure, which DFT may not use (15 atoms): 12 s on 4 vCPUs (AMD EPYC).", "r²SCAN single point, 2 runs (15 atoms): 17 s (5×5×5 k-mesh, light settings) and 22 s (50 k-points, spin-polarised) on 4 vCPUs (Intel Xeon).", "r²SCAN single point, 3 runs (15 atoms): from 7 s (7×7×7 k-mesh) to 9 s (5×5×5 k-mesh, spin-polarised, light settings) on 16 vCPUs, summing to 24 s.", "r²SCAN relaxation (15 atoms, 162 k-points, 6 steps): 24 s on 16 vCPUs (Intel Xeon).", "r²SCAN single point with band energies (15 atoms, 162 k-points, bands at 134 k-points): 26 s on 16 vCPUs (Intel Xeon).", "Together these used 23 vCPU-minutes."]}}